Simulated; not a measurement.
{"subject": "A step of wet etching: the Si–O bond of Si(OH)₂–O in the ring Si(OH)₂O(SiH₂O), attacked in water by H₃PO₄, with 3 further water molecules", "context": "The cluster is a free molecule that stands for one site of strained SiO₂, with no lattice to hold it. The etchant is met in hot phosphoric acid. Clusters and etchants are crossed systematically, so this needn't be a workable etch, and one step's rate isn't a film's etch rate.", "cluster_smiles": "O[Si:1]1(O)O[SiH2][O:2]1", "etchant_smiles": "[OH:3]P(O)(O)=O", "numbered_atoms": "1 is the centre, 2 leaves it, and 3 or an atom like it attacks. Protons on N, O, S and halogens are free to move, so the names are of the starting forms.", "total_charge": 0, "method": {"search": "A learned potential (OrbMol-v2), with a correction for the solvent that we fitted to DFT, searched at random for the complexes, intermediates and saddles, with protons passing directly or by way of the other molecules. It kept only paths on which the named etchant breaks the named bond, though a water may bind the centre too, and which leave the cluster's other bonds whole. So an attack by another of the molecules, on another bond or on a capping group may be faster. Most of that search ran on a quicker network that we taught to copy the potential, which then refined the lowest. All structures are closed shells, so no path by way of radicals, or of the solid's own electrons and holes, was searched.", "structures_and_vibrations": "B3LYP-D4 in PySCF, in a C-PCM continuum of water with SMD's radii (but at least 2 Å for metals), then converged the lowest candidates, followed each saddle downhill to both its ends by relaxations in short steps, and gave the vibrations, by differences of its forces. Its basis is def2-SVP on H to F, and def2-TZVP on heavier atoms without the main groups' f functions, with diffuse functions on N, chalcogens and halogens. Every structure, vibration and energy here is from DFT or beyond. ", "energies": "Final energies are single points by PySCF, in the def2-TZVPD basis with density fitting, in SMD's continuum of water at 25 °C, with SMD18's radii for Br and I and at least 2 Å for each metal. Elements past Kr have def2's scalar-relativistic core potentials, and there is no other relativity, no spin–orbit coupling and no counterpoise correction. The second continuum is C-PCM, with 1.2 times the van der Waals radii (1.32 Å for H, and at least 2.4 Å for metals) and no surface tensions. The values in a vacuum are on the same structures. There most ions with two or more negative charges don't bind their last electrons, which only the basis holds in. CCSD(T) is a composite estimate of its basis limit in a vacuum, with ωB97M-V's solvation energy added: Hartree–Fock in quadruple zeta, MP2's correlation extrapolated from triple and quadruple zeta (both by PySCF), and Psi4's DLPNO-CCSD(T) less its local MP2 in triple zeta, with its normal cut-offs, but for a tight one on pairs and looser ones on triples. The bases are jun-cc-pV(n+d)Z for H, B to F and Al to Cl, cc-pwCVnZ for the d block, and aug-cc-pwCVnZ less its highest diffuse shell for the heavier p block, with core potentials from Cu on. The d block's outer cores and the heavier p block's d shells are correlated, and other cores are frozen. On 14 small reactions of ours, the local approximation was 0.014 eV (0.6% of their mean size) from canonical CCSD(T) on average, and at most 0.04 eV (3%), and bound every complex a little too weakly.", "charges_and_bond_orders": "Charges, Wiberg's bond orders (both in intrinsic atomic orbitals) and frontier levels are ωB97M-V's in SMD. Atoms are numbered by their lines in that point's own structure, and angles are in degrees.", "free_energies": "A free energy adds to each method's energy the zero-point and thermal terms of a rigid rotor and harmonic oscillator, with Grimme's free-rotor entropy for soft modes, at 1 mol/L. Each state is the lowest arrangement that was found for it, with no symmetry number or entropy of conformers, so values are for one bond. Changes of conformer and of hydrogen bonds, the moves of protons away from an intermediate's centre or within the reactants' and products' complexes, and a metal's uptake of water are all taken to be fast.", "barriers_and_rates": "The barrier is the largest rise in free energy along the path, from the separate reactants, their complex, or any intermediate that is reached before that rise's top. B3LYP-D4, with estimated thermal terms, judges which minima off the path are so reached. But where such a minimum seemed deep enough to raise the barrier, and its way in lay within about 30 kJ/mol of that top, ωB97M-V at 25 °C settles it for all methods. Every method's barrier is along the path that is lowest by ωB97M-V, which needn't be its own lowest. Rates are Eyring's, with no tunnelling or recrossing. The continuum is that of pure water at 25 °C at every temperature, which is a rough stand-in for a hot or concentrated bath, and its own entropy is counted in the energy. Bringing molecules together costs a gas's entropy here, so a barrier from the separate reactants probably grows too fast with temperature, by roughly 15 kJ/mol in 100 K, and these rates give no reliable activation energy."}, "known_errors": "These calculations missed their check against measurements, in every method. On 31 measured rates of molecules in water, ωB97M-V's barriers are 13 kJ/mol (17%) off on average, which is over a hundredfold in rate. It orders 49 of 53 clearly different pairs of molecules' rates rightly, but its differences are about as far off as the measured ones are large. Against 19 etch rates of Si, Ge and their compounds, each taken as one site's barrier, it's 27 kJ/mol (30%) off, and orders only 16 of 21 clear pairs rightly, so it doesn't predict selectivities. Its 22 activation energies are 30 kJ/mol (51%) too low on average. No molecule tested an oxidation, fluoride's attack on Si, or any bond of Si or Ge but Si–O, and nothing tested HfO₂, ZrO₂, a low-k film or any III–V compound but AlN. For Si–O bonds, ωB97M-V's barriers are 13 kJ/mol (19%) too high on average for four methylsiloxanes with H₃O⁺ and OH⁻, but 30 (30%) too low against six etch rates of silica. In our own tests, three new searches in place of the one, with an earlier and less thorough way of following them up, moved 102 barriers by 4 kJ/mol (6%) on average, 13 of them by over 10, and by at most 26. Converging and vibrating the structures again in a triple-zeta basis on every atom moved 21 smaller cases' barriers by 1.2 kJ/mol (1.4%) on average, and by at most 4. The forces leave out the grid's response. Adding it, on a finer grid, moved 34 structures' free energies by 0.3 kJ/mol on average (0.4% of a typical barrier), and by at most 3.", "separate_reactants": {"about": "The zero of every level is the cluster alone at 1 mol/L, and the etchant together with its waters at 1 mol/L, each in the continuum.", "cluster": {"centre": "Si2", "centre's_charge": 1.96, "centre's_neighbours": [{"atoms": "Si2–O6", "group": "O(Si), which leaves", "length_ang": 1.675, "bond_order": 0.67, "charge": -1.05, "hydrogen_bonds_accepted": 0}, {"atoms": "Si2–O1", "group": "OH", "length_ang": 1.617, "bond_order": 0.8, "charge": -0.89, "hydrogen_bonds_accepted": 0, "angle_from_the_leaving_atom": 117}, {"atoms": "Si2–O3", "group": "OH", "length_ang": 1.615, "bond_order": 0.79, "charge": -0.9, "hydrogen_bonds_accepted": 0, "angle_from_the_leaving_atom": 112}, {"atoms": "Si2–O4", "group": "O(Si)", "length_ang": 1.676, "bond_order": 0.67, "charge": -1.05, "hydrogen_bonds_accepted": 0, "angle_from_the_leaving_atom": 89}], "highest_filled_eV": -11.445, "lowest_empty_eV": 0.662}, "etchant_with_its_waters": {"molecules": "H₃PO₄ + 3 H₂O", "highest_filled_eV": -11.023, "imaginary_modes_counted_as_real_per_cm": ["14i"]}}, "mechanism": "associative: the centre takes a new group, and the bond breaks afterwards", "lowest_path_found": [{"point": "the reactants' complex", "molecules": "Si₂H₄O₄ + H₃PO₄ + 3 H₂O", "free_energy_at_25_C_kJ_per_mol": {"ωB97M-V": 18.5, "PBE0-D3(BJ)": 9.4, "r²SCAN-D4": 7.5, "LC-ωPBE-D3(BJ)": 19.0, "ωB97M-V in C-PCM": 12.6}, "energy_without_thermal_terms_by_ωB97M-V_kJ_per_mol": -52.9, "centre": "Si2", "centre's_charge": 1.92, "centre's_neighbours": [{"atoms": "Si2–O6", "group": "O(Si), which leaves", "length_ang": 1.691, "bond_order": 0.63, "charge": -1.03, "hydrogen_bonds_accepted": 1}, {"atoms": "Si2–O1", "group": "OH", "length_ang": 1.615, "bond_order": 0.8, "charge": -0.9, "hydrogen_bonds_accepted": 1, "angle_from_the_leaving_atom": 110}, {"atoms": "Si2–O3", "group": "OH", "length_ang": 1.61, "bond_order": 0.82, "charge": -0.91, "hydrogen_bonds_accepted": 0, "angle_from_the_leaving_atom": 115}, {"atoms": "Si2–O4", "group": "O(Si)", "length_ang": 1.674, "bond_order": 0.68, "charge": -1.04, "hydrogen_bonds_accepted": 0, "angle_from_the_leaving_atom": 88}]}, {"point": "saddle 1", "what": "Between the two ends of its descents, Si2–O7 forms.", "unstable_mode_per_cm": "87i", "that_mode_mostly_changes": ["Si2–O7"], "free_energy_at_25_C_kJ_per_mol": {"ωB97M-V": 23.8, "PBE0-D3(BJ)": 21.1, "r²SCAN-D4": 17.2, "LC-ωPBE-D3(BJ)": 25.3, "ωB97M-V in C-PCM": 16.6}, "energy_without_thermal_terms_by_ωB97M-V_kJ_per_mol": -45.6, "centre": "Si2", "centre's_charge": 1.89, "centre's_neighbours": [{"atoms": "Si2–O6", "group": "O(Si), which leaves", "length_ang": 1.703, "bond_order": 0.63, "charge": -1.01, "hydrogen_bonds_accepted": 1}, {"atoms": "Si2–O1", "group": "OH", "length_ang": 1.617, "bond_order": 0.81, "charge": -0.9, "hydrogen_bonds_accepted": 0, "angle_from_the_leaving_atom": 119}, {"atoms": "Si2–O3", "group": "OH", "length_ang": 1.641, "bond_order": 0.74, "charge": -0.88, "hydrogen_bonds_accepted": 1, "angle_from_the_leaving_atom": 118}, {"atoms": "Si2–O4", "group": "O(Si)", "length_ang": 1.708, "bond_order": 0.62, "charge": -1.05, "hydrogen_bonds_accepted": 0, "angle_from_the_leaving_atom": 86}, {"atoms": "Si2–O7", "group": "O(P)", "length_ang": 2.36, "bond_order": 0.19, "charge": -1.0, "hydrogen_bonds_accepted": 1, "angle_from_the_leaving_atom": 82}]}, {"point": "intermediate 1", "what": "an adduct", "molecules": "Si₂H₇PO₈ + 3 H₂O", "free_energy_at_25_C_kJ_per_mol": {"ωB97M-V": -1.4, "PBE0-D3(BJ)": -9.8, "r²SCAN-D4": -13.9, "LC-ωPBE-D3(BJ)": -6.6, "ωB97M-V in C-PCM": -12.1}, "energy_without_thermal_terms_by_ωB97M-V_kJ_per_mol": -70.6, "centre": "Si2", "centre's_charge": 1.87, "centre's_neighbours": [{"atoms": "Si2–O6", "group": "O(Si), which leaves", "length_ang": 1.821, "bond_order": 0.51, "charge": -1.08, "hydrogen_bonds_accepted": 0}, {"atoms": "Si2–O1", "group": "OH", "length_ang": 1.672, "bond_order": 0.69, "charge": -0.87, "hydrogen_bonds_accepted": 1, "angle_from_the_leaving_atom": 94}, {"atoms": "Si2–O3", "group": "OH", "length_ang": 1.672, "bond_order": 0.69, "charge": -0.87, "hydrogen_bonds_accepted": 1, "angle_from_the_leaving_atom": 94}, {"atoms": "Si2–O4", "group": "O(Si)", "length_ang": 1.721, "bond_order": 0.62, "charge": -1.01, "hydrogen_bonds_accepted": 1, "angle_from_the_leaving_atom": 82}, {"atoms": "Si2–O7", "group": "O(P)", "length_ang": 1.756, "bond_order": 0.5, "charge": -0.96, "hydrogen_bonds_accepted": 0, "angle_from_the_leaving_atom": 173}]}, {"point": "held point 1", "what": "No clearly lower saddle was found for this part, in which Si2–O6 breaks, while H21 moves from O11 to O6, H22 moves from O12 to O13 and H25 moves from O13 to O10. So B3LYP-D4 held that bond at a series of lengths, and relaxed each structure from its neighbour, starting from an arrangement that the learned potential had searched for. This is that scan's highest point.", "scan's_lengths_ang": [1.83, 1.96, 2.12, 2.31, 2.47], "scan's_B3LYP-D4_energies_above_a_minimum_with_the_bond_whole_kJ_per_mol": [13.9, 12.4, 12.1, -20.1, -35.7], "free_energy_at_25_C_kJ_per_mol": {"ωB97M-V": 15.1, "PBE0-D3(BJ)": 5.2, "r²SCAN-D4": 0.9, "LC-ωPBE-D3(BJ)": 8.2, "ωB97M-V in C-PCM": 13.6}, "energy_without_thermal_terms_by_ωB97M-V_kJ_per_mol": -52.6, "centre": "Si2", "centre's_charge": 1.87, "centre's_neighbours": [{"atoms": "Si2–O6", "group": "O(Si), which leaves", "length_ang": 1.834, "bond_order": 0.48, "charge": -1.02, "hydrogen_bonds_accepted": 1}, {"atoms": "Si2–O1", "group": "OH", "length_ang": 1.737, "bond_order": 0.57, "charge": -0.83, "hydrogen_bonds_accepted": 1, "angle_from_the_leaving_atom": 174}, {"atoms": "Si2–O3", "group": "OH", "length_ang": 1.672, "bond_order": 0.7, "charge": -0.89, "hydrogen_bonds_accepted": 1, "angle_from_the_leaving_atom": 93}, {"atoms": "Si2–O4", "group": "O(Si)", "length_ang": 1.71, "bond_order": 0.66, "charge": -1.04, "hydrogen_bonds_accepted": 0, "angle_from_the_leaving_atom": 82}, {"atoms": "Si2–O7", "group": "O(P)", "length_ang": 1.694, "bond_order": 0.6, "charge": -0.97, "hydrogen_bonds_accepted": 0, "angle_from_the_leaving_atom": 91}]}, {"point": "the products' complex", "molecules": "Si₂H₇PO₈ + 3 H₂O", "free_energy_at_25_C_kJ_per_mol": {"ωB97M-V": -83.7, "PBE0-D3(BJ)": -88.6, "r²SCAN-D4": -91.5, "LC-ωPBE-D3(BJ)": -85.2, "ωB97M-V in C-PCM": -89.3}, "energy_without_thermal_terms_by_ωB97M-V_kJ_per_mol": -146.1, "centre": "Si2", "centre's_charge": 1.96, "centre's_neighbours": [{"atoms": "Si2–O6", "group": "OH(Si), which leaves", "length_ang": 3.759, "bond_order": 0, "charge": -0.89, "hydrogen_bonds_accepted": 1}, {"atoms": "Si2–O1", "group": "OH", "length_ang": 1.615, "bond_order": 0.81, "charge": -0.93, "hydrogen_bonds_accepted": 0}, {"atoms": "Si2–O3", "group": "OH", "length_ang": 1.63, "bond_order": 0.76, "charge": -0.91, "hydrogen_bonds_accepted": 0}, {"atoms": "Si2–O4", "group": "O(Si)", "length_ang": 1.617, "bond_order": 0.73, "charge": -1.02, "hydrogen_bonds_accepted": 0}, {"atoms": "Si2–O11", "group": "O(P)", "length_ang": 1.652, "bond_order": 0.65, "charge": -0.98, "hydrogen_bonds_accepted": 0}], "imaginary_modes_counted_as_real_per_cm": ["13i"]}], "barrier": {"at_25_C_kJ_per_mol": {"ωB97M-V": 23.8, "PBE0-D3(BJ)": 21.1, "r²SCAN-D4": 17.2, "LC-ωPBE-D3(BJ)": 25.3, "ωB97M-V in C-PCM": 25.7}, "range_over_the_methods_kJ_per_mol": 8.5, "that_range_as_percent_of_ωB97M-V's_barrier": 36, "by_ωB97M-V_it_runs": "from the separate reactants to saddle 1", "its_parts_by_ωB97M-V_kJ_per_mol": {"energy_in_a_vacuum": -154.4, "the_continuum": 108.9, "zero_point_energy": 10.5, "thermal_enthalpy": -4.2, "minus_T_times_entropy": 63.0}, "the_same_rise_by_the_structures'_B3LYP-D4_kJ_per_mol": 18.3}, "rates": [{"celsius": 25, "barrier_by_ωB97M-V_kJ_per_mol": 23.8, "log10_of_the_rate_per_second_with_1_mol_per_L_of_etchant": {"ωB97M-V": 8.6, "PBE0-D3(BJ)": 9.1, "r²SCAN-D4": 9.8, "LC-ωPBE-D3(BJ)": 8.4, "ωB97M-V in C-PCM": 8.3}, "log10_of_the_dilute_rate_constant_from_the_separate_reactants_by_ωB97M-V_L_per_mol_s": 8.6}, {"celsius": 80, "barrier_by_ωB97M-V_kJ_per_mol": 35.4, "log10_of_the_rate_per_second_with_1_mol_per_L_of_etchant": {"ωB97M-V": 7.6, "PBE0-D3(BJ)": 8.0, "r²SCAN-D4": 8.6, "LC-ωPBE-D3(BJ)": 7.4, "ωB97M-V in C-PCM": 8.7}}, {"celsius": 160, "barrier_by_ωB97M-V_kJ_per_mol": 52.2, "log10_of_the_rate_per_second_with_1_mol_per_L_of_etchant": {"ωB97M-V": 6.7, "PBE0-D3(BJ)": 7.0, "r²SCAN-D4": 7.4, "LC-ωPBE-D3(BJ)": 6.5, "ωB97M-V in C-PCM": 7.5}}], "other_minima": [{"point": "intermediate 2", "what": "an adduct", "molecules": "Si₂H₇PO₈ + 3 H₂O", "free_energy_at_25_C_kJ_per_mol": {"ωB97M-V": 15.7, "PBE0-D3(BJ)": 11.5, "r²SCAN-D4": 7.2, "LC-ωPBE-D3(BJ)": 14.0, "ωB97M-V in C-PCM": 14.6}, "energy_without_thermal_terms_by_ωB97M-V_kJ_per_mol": -63.7, "centre": "Si2", "centre's_charge": 1.88, "centre's_neighbours": [{"atoms": "Si2–O6", "group": "O(Si), which leaves", "length_ang": 1.688, "bond_order": 0.69, "charge": -1.04, "hydrogen_bonds_accepted": 0}, {"atoms": "Si2–O1", "group": "OH", "length_ang": 1.655, "bond_order": 0.73, "charge": -0.88, "hydrogen_bonds_accepted": 1, "angle_from_the_leaving_atom": 123}, {"atoms": "Si2–O3", "group": "OH₂", "length_ang": 1.872, "bond_order": 0.41, "charge": -0.69, "hydrogen_bonds_accepted": 0, "angle_from_the_leaving_atom": 88}, {"atoms": "Si2–O4", "group": "O(Si)", "length_ang": 1.798, "bond_order": 0.53, "charge": -1.03, "hydrogen_bonds_accepted": 1, "angle_from_the_leaving_atom": 84}, {"atoms": "Si2–O7", "group": "O(P)", "length_ang": 1.663, "bond_order": 0.63, "charge": -0.97, "hydrogen_bonds_accepted": 0, "angle_from_the_leaving_atom": 121}]}, {"point": "intermediate 3", "what": "an adduct", "molecules": "Si₂H₇PO₈ + 3 H₂O", "free_energy_at_25_C_kJ_per_mol": {"ωB97M-V": 26.2, "PBE0-D3(BJ)": 24.2, "r²SCAN-D4": 20.6, "LC-ωPBE-D3(BJ)": 24.7, "ωB97M-V in C-PCM": 27.3}, "energy_without_thermal_terms_by_ωB97M-V_kJ_per_mol": -49.0, "centre": "Si2", "centre's_charge": 1.88, "centre's_neighbours": [{"atoms": "Si2–O6", "group": "OH(Si), which leaves", "length_ang": 1.813, "bond_order": 0.47, "charge": -0.85, "hydrogen_bonds_accepted": 0}, {"atoms": "Si2–O1", "group": "OH", "length_ang": 1.664, "bond_order": 0.71, "charge": -0.87, "hydrogen_bonds_accepted": 1, "angle_from_the_leaving_atom": 117}, {"atoms": "Si2–O3", "group": "OH", "length_ang": 1.653, "bond_order": 0.75, "charge": -0.9, "hydrogen_bonds_accepted": 0, "angle_from_the_leaving_atom": 121}, {"atoms": "Si2–O4", "group": "O(Si)", "length_ang": 1.802, "bond_order": 0.53, "charge": -1.06, "hydrogen_bonds_accepted": 0, "angle_from_the_leaving_atom": 78}, {"atoms": "Si2–O9", "group": "O(P)", "length_ang": 1.73, "bond_order": 0.54, "charge": -0.98, "hydrogen_bonds_accepted": 0, "angle_from_the_leaving_atom": 89}]}], "ways_into_side_wells": [{"from": "intermediate 1", "to": "intermediate 2", "point": "saddle 2", "what": "Between the two ends of its descents, H20 moves from O12 to O1.", "unstable_mode_per_cm": "430i", "that_mode_mostly_changes": ["O1–H20", "O12–H20"], "free_energy_at_25_C_kJ_per_mol": {"ωB97M-V": 9.0, "PBE0-D3(BJ)": 3.0, "r²SCAN-D4": -2.8, "LC-ωPBE-D3(BJ)": 3.5, "ωB97M-V in C-PCM": 4.4}, "energy_without_thermal_terms_by_ωB97M-V_kJ_per_mol": -53.1, "note": "By ωB97M-V, with the thermal terms, it lies under a neighbouring minimum, and so is no barrier from that side.", "centre": "Si2", "centre's_charge": 1.87, "centre's_neighbours": [{"atoms": "Si2–O6", "group": "O(Si), which leaves", "length_ang": 1.792, "bond_order": 0.54, "charge": -1.07, "hydrogen_bonds_accepted": 0}, {"atoms": "Si2–O1", "group": "OH", "length_ang": 1.692, "bond_order": 0.63, "charge": -0.8, "hydrogen_bonds_accepted": 1, "angle_from_the_leaving_atom": 93}, {"atoms": "Si2–O3", "group": "OH", "length_ang": 1.674, "bond_order": 0.69, "charge": -0.87, "hydrogen_bonds_accepted": 1, "angle_from_the_leaving_atom": 95}, {"atoms": "Si2–O4", "group": "O(Si)", "length_ang": 1.721, "bond_order": 0.63, "charge": -1.02, "hydrogen_bonds_accepted": 1, "angle_from_the_leaving_atom": 83}, {"atoms": "Si2–O11", "group": "O(P)", "length_ang": 1.752, "bond_order": 0.52, "charge": -0.99, "hydrogen_bonds_accepted": 0, "angle_from_the_leaving_atom": 172}], "other_changing_bonds": [{"atoms": "O1–H20", "length_ang": 1.264, "bond_order": 0.36}, {"atoms": "O12–H20", "length_ang": 1.164, "bond_order": 0.46}], "other_imaginary_modes_counted_as_real_per_cm": ["121i"]}, {"from": "intermediate 1", "to": "intermediate 3", "point": "saddle 3", "what": "Between the two ends of its descents, H22 moves from O12 to O6.", "unstable_mode_per_cm": "353i", "that_mode_mostly_changes": ["O12–H22", "O6–H22"], "free_energy_at_25_C_kJ_per_mol": {"ωB97M-V": 17.4, "PBE0-D3(BJ)": 13.6, "r²SCAN-D4": 8.5, "LC-ωPBE-D3(BJ)": 13.4, "ωB97M-V in C-PCM": 17.2}, "energy_without_thermal_terms_by_ωB97M-V_kJ_per_mol": -39.0, "note": "By ωB97M-V, with the thermal terms, it lies under a neighbouring minimum, and so is no barrier from that side.", "centre": "Si2", "centre's_charge": 1.88, "centre's_neighbours": [{"atoms": "Si2–O6", "group": "OH(Si), which leaves", "length_ang": 1.787, "bond_order": 0.51, "charge": -0.9, "hydrogen_bonds_accepted": 0}, {"atoms": "Si2–O1", "group": "OH", "length_ang": 1.673, "bond_order": 0.69, "charge": -0.87, "hydrogen_bonds_accepted": 1, "angle_from_the_leaving_atom": 119}, {"atoms": "Si2–O3", "group": "OH", "length_ang": 1.644, "bond_order": 0.77, "charge": -0.92, "hydrogen_bonds_accepted": 0, "angle_from_the_leaving_atom": 121}, {"atoms": "Si2–O4", "group": "O(Si)", "length_ang": 1.787, "bond_order": 0.54, "charge": -1.06, "hydrogen_bonds_accepted": 0, "angle_from_the_leaving_atom": 80}, {"atoms": "Si2–O7", "group": "O(P)", "length_ang": 1.764, "bond_order": 0.51, "charge": -0.98, "hydrogen_bonds_accepted": 0, "angle_from_the_leaving_atom": 87}], "other_changing_bonds": [{"atoms": "O6–H22", "length_ang": 1.176, "bond_order": 0.44}, {"atoms": "O12–H22", "length_ang": 1.239, "bond_order": 0.38}]}], "net_reaction": {"about": "That bond's reaction with the neutral reagent, between separate molecules in the continuum with no explicit water, each at 1 mol/L but for water, which is pure. Against eight measured equilibria, ωB97M-V's net reactions are 28 kJ/mol (109%) too favourable for the four in which HF replaces a borate's OH, and 6 (47%) off on average for the rest.", "smiles": "O=P(O)(O)O + O[Si]1(O)O[SiH2]O1 >> O=P(O)(O)O[Si](O)(O)O[SiH2]O", "free_energy_at_25_C_kJ_per_mol": {"ωB97M-V": -82.8, "PBE0-D3(BJ)": -84.9, "r²SCAN-D4": -86.8, "LC-ωPBE-D3(BJ)": -85.6, "CCSD(T)": -84.5, "ωB97M-V in C-PCM": -85.7}, "energy_without_thermal_terms_by_ωB97M-V_kJ_per_mol": -134.5}, "other_saddles_or_held_points": {"about": "These are the structures' own B3LYP-D4 energies, with no thermal terms, above the reactants' complex. None is on the paths above.", "list": [{"between": ["the products' complex", "intermediate 2"], "is_a_saddle": true, "energy_kJ_per_mol": 6.5, "changing_bonds_ang": ["O–H 1.31", "Si–O 1.85", "O–H 1.68", "O–H 1.13"]}, {"between": ["the products' complex", "intermediate 3"], "is_a_saddle": true, "energy_kJ_per_mol": 8.4, "changing_bonds_ang": ["Si–O 2.03"]}]}, "starts_in_the_search": 8955, "doubts": ["Some of these results are doubtful; see the notes after them."], "series": ["Si(OH)₂ in a ring of O and SiH₂, in which what changes is the ring's size", "Si(OH)₂–O in the ring Si(OH)₂O(SiH₂O) with each etchant"], "structures_ang": {"the separate cluster": ["O -1.271 0.825 1.403", "Si -0.154 -0.084 0.666", "O 0.462 -1.103 1.757", "O 0.996 0.753 -0.220", "Si 0.536 -0.027 -1.648", "O -0.622 -0.862 -0.741", "H -1.728 1.535 0.924", "H 0.247 -1.018 2.699", "H -0.051 0.883 -2.644", "H 1.585 -0.902 -2.197"], "the reactants' complex": ["O -0.596 -1.884 -0.311", "Si 0.260 -1.231 -1.515", "O -0.433 0.076 -2.150", "O 0.793 -2.289 -2.697", "Si 2.407 -2.094 -2.244", "O 1.872 -1.028 -1.045", "O -1.301 1.308 2.130", "P -1.158 2.121 0.807", "O 0.350 2.466 0.577", "O -1.867 3.505 1.078", "O -1.818 1.489 -0.374", "O 2.155 0.670 1.049", "O 0.116 -0.800 2.254", "O -3.012 -0.959 0.059", "H -1.562 -1.612 -0.197", "H -0.973 0.658 -1.545", "H 3.227 -1.441 -3.276", "H 3.013 -3.319 -1.700", "H -0.760 0.424 2.195", "H 1.058 1.754 0.758", "H -1.517 4.020 1.828", "H 3.034 0.997 1.293", "H 2.272 0.080 0.266", "H -0.117 -1.327 1.461", "H 0.980 -0.394 2.021", "H -3.653 -1.175 -0.635", "H -2.770 -0.015 -0.089"], "saddle 1": ["O 0.073 -0.342 2.481", "Si 0.340 -1.335 1.233", "O -0.922 -2.184 0.615", "O 1.304 -2.580 1.895", "Si 2.590 -2.259 0.887", "O 1.662 -1.019 0.207", "O -0.677 0.348 -0.071", "P -0.281 0.847 -1.433", "O -0.749 2.288 -1.760", "O 1.290 0.828 -1.570", "O -0.897 0.014 -2.602", "O -1.379 1.983 1.919", "O -0.629 -2.537 -2.259", "O -0.500 3.948 0.166", "H -0.443 0.489 2.387", "H -1.673 -1.636 0.335", "H 2.892 -3.334 -0.074", "H 3.794 -1.758 1.573", "H -0.781 -0.998 -2.507", "H -0.640 2.988 -1.007", "H 1.667 0.136 -0.947", "H -1.401 1.455 1.087", "H -2.292 2.011 2.244", "H 0.251 -2.852 -2.520", "H -0.662 -2.644 -1.286", "H -1.087 4.717 0.081", "H -0.850 3.427 0.927"], "intermediate 1": ["O 1.276 -0.398 -1.725", "Si -0.208 -0.725 -1.028", "O -0.387 -2.157 -0.183", "O -1.521 0.376 -1.190", "Si -2.123 -0.299 -2.605", "O -0.912 -1.406 -2.563", "O 0.316 0.072 0.446", "P 0.698 0.803 1.707", "O 1.862 1.790 1.436", "O 1.158 -0.195 2.801", "O -0.494 1.611 2.279", "O -2.098 2.375 0.491", "O 3.215 1.109 -0.587", "O 0.144 -2.488 2.452", "H 1.344 -0.669 -2.653", "H -0.745 -2.884 -0.713", "H -2.078 0.645 -3.743", "H -3.486 -0.846 -2.436", "H -0.692 -2.608 2.929", "H 2.481 1.522 0.639", "H -1.157 1.993 1.565", "H -1.838 3.218 0.086", "H -1.925 1.678 -0.199", "H 3.971 0.542 -0.367", "H 2.566 0.521 -1.056", "H 0.732 -1.144 2.727", "H -0.101 -2.436 1.490"], "held point 1": ["O 1.099 -0.367 1.713", "Si 0.068 -1.153 0.557", "O 1.305 -2.091 -0.065", "O -1.010 -1.723 1.756", "Si -2.125 -2.403 0.718", "O -1.178 -1.921 -0.549", "O -0.116 0.348 -0.205", "P -0.575 0.994 -1.551", "O 0.723 1.258 -2.391", "O -1.313 2.266 -1.345", "O -1.421 -0.104 -2.295", "O 1.056 2.066 2.165", "O -0.894 3.279 1.129", "O 2.559 -0.559 -2.114", "H 1.297 -0.872 2.516", "H 0.993 -2.781 -0.670", "H -2.245 -3.868 0.865", "H -3.449 -1.750 0.774", "H 2.649 -1.146 -2.882", "H -1.702 3.146 1.648", "H -1.464 -0.954 -1.730", "H 0.235 2.543 1.718", "H 1.060 1.016 1.956", "H 1.437 0.532 -2.343", "H -1.097 2.932 0.220", "H 1.865 2.453 1.787", "H 2.243 -1.139 -1.385"], "the products' complex": ["O 2.835 -0.284 -0.036", "Si 1.613 0.312 -0.907", "O 2.026 1.498 -1.947", "O 0.903 -0.928 -1.665", "Si -0.440 -1.478 -2.438", "O -1.799 -1.117 -1.581", "O 0.856 1.810 2.473", "P -0.027 1.069 1.542", "O -1.455 1.679 1.436", "O -0.128 -0.433 1.988", "O 0.507 1.071 0.057", "O 3.533 1.264 2.025", "O -2.645 1.376 -0.794", "O -1.981 -2.003 0.960", "H 3.189 0.265 0.721", "H 2.674 1.313 -2.644", "H -0.273 -2.938 -2.577", "H -0.586 -0.794 -3.737", "H -3.610 1.339 -0.708", "H -1.909 -1.518 -0.679", "H -0.844 -1.008 1.578", "H 3.913 0.764 2.764", "H 2.621 1.504 2.318", "H -1.962 1.544 0.544", "H -2.378 0.497 -1.160", "H -2.855 -1.864 1.362", "H -1.777 -2.943 1.102"], "intermediate 2": ["O 1.090 -0.406 -1.587", "Si -0.446 -0.536 -0.983", "O -0.013 -2.225 -0.300", "O -1.094 0.969 -1.723", "Si -2.284 0.142 -2.525", "O -1.704 -1.274 -1.833", "O -0.655 -0.056 0.595", "P -0.072 0.769 1.797", "O 1.269 1.415 1.295", "O 0.072 -0.090 2.999", "O -1.037 1.970 2.031", "O -1.603 3.123 -0.181", "O 2.978 -0.388 0.527", "O 1.361 -2.280 1.893", "H 1.242 0.389 -2.121", "H 0.279 -2.908 -0.927", "H -2.161 0.153 -3.995", "H -3.656 0.473 -2.091", "H 0.549 -2.299 0.550", "H 2.004 0.751 1.048", "H -1.272 2.496 1.174", "H -0.985 3.839 -0.395", "H -1.392 2.387 -0.816", "H 2.675 -1.158 1.052", "H 2.541 -0.513 -0.342", "H 0.904 -1.628 2.479", "H 1.406 -3.117 2.380"], "intermediate 3": ["O -0.317 1.911 -1.490", "Si 0.406 0.420 -1.635", "O 0.232 -0.518 -2.984", "O 2.000 1.092 -2.142", "Si 2.907 0.610 -0.880", "O 1.473 -0.104 -0.267", "O -2.678 -1.398 0.540", "P -1.705 -1.653 -0.675", "O -0.934 -0.318 -0.827", "O -0.646 -2.748 -0.214", "O -2.441 -2.148 -1.855", "O 0.707 -1.356 1.742", "O -1.462 0.076 2.353", "O -1.295 2.427 1.075", "H 0.234 2.648 -1.795", "H 0.927 -0.393 -3.647", "H 3.930 -0.411 -1.163", "H 3.394 1.669 0.021", "H -2.280 -0.850 1.287", "H -0.032 -0.827 2.151", "H -0.099 -2.465 0.559", "H 1.205 -0.618 0.617", "H 1.350 -1.570 2.436", "H -1.387 0.981 1.936", "H -1.854 0.203 3.231", "H -0.674 3.059 1.468", "H -0.962 2.277 0.160"], "saddle 2": ["O -0.545 1.505 -0.026", "Si 0.394 0.174 -0.488", "O -0.202 -0.741 -1.756", "O 1.861 -0.270 0.294", "Si 2.840 0.664 -0.697", "O 1.492 1.167 -1.498", "O -1.665 -2.596 -0.605", "P -1.535 -1.909 0.819", "O -2.849 -1.423 1.335", "O -0.913 -2.980 1.784", "O -0.497 -0.786 0.675", "O -2.684 1.226 1.089", "O -0.136 3.932 -0.972", "O 1.684 -2.763 1.549", "H -0.354 2.415 -0.403", "H 0.131 -0.522 -2.638", "H 3.780 -0.145 -1.500", "H 3.558 1.724 0.041", "H -1.176 -2.058 -1.290", "H -1.663 1.380 0.549", "H 0.103 -3.004 1.710", "H -2.842 0.235 1.206", "H -3.397 1.563 0.520", "H 0.030 4.567 -0.256", "H 0.673 3.950 -1.508", "H 2.101 -3.413 0.963", "H 1.812 -1.891 1.104"], "saddle 3": ["O 1.432 0.873 1.789", "Si -0.196 1.114 1.487", "O -0.727 2.575 0.951", "O -0.617 1.443 3.192", "Si -1.631 0.181 3.412", "O -1.330 -0.233 1.789", "O -0.018 0.458 -0.141", "P 0.989 -0.102 -1.154", "O 2.405 -0.100 -0.441", "O 0.557 -1.617 -1.311", "O 1.025 0.618 -2.453", "O -1.542 -2.163 0.354", "O 1.198 -2.892 -3.458", "O -0.360 3.027 -1.772", "H 1.734 1.041 2.694", "H -0.610 2.738 -0.016", "H -1.167 -0.871 4.335", "H -3.047 0.526 3.634", "H 0.823 -2.096 -2.170", "H 2.315 0.207 0.505", "H -0.822 -2.073 -0.323", "H -1.469 -1.173 1.097", "H -2.382 -2.144 -0.134", "H 2.160 -3.001 -3.538", "H 0.936 -2.406 -4.257", "H 0.160 2.264 -2.108", "H 0.185 3.806 -1.961"]}, "notes_on_the_results": {"doubts": ["For saddle 2: a further imaginary mode of 121i cm⁻¹ remained, though it was pushed along that mode and relaxed again."]}, "run_times": ["search by a learned potential (OrbMol-v2) plus a model of solvation (27 atoms): 884 s on 32 vCPUs (AMD EPYC).", "convergence of saddles, with the descents to their ends, by B3LYP-D4 in C-PCM water, in PySCF, 7 runs (27 atoms): 628 to 1,972 s each on 16 vCPUs (AMD EPYC, Intel Xeon).", "relaxation of the lowest candidates by B3LYP-D4 in C-PCM water, in PySCF, 5 runs (27 atoms): 279 to 595 s each on 16 vCPUs (AMD EPYC, Intel Xeon).", "vibrations by B3LYP-D4 in C-PCM water, in PySCF, 11 runs (27 atoms): 516 to 845 s each on 32 vCPUs (AMD EPYC, Intel Xeon).", "def2-TZVPD single points in PySCF, in four functionals in SMD water, and in ωB97M-V also in C-PCM and a vacuum, 12 runs (27 atoms): 574 to 1,002 s each on 8 vCPUs (AMD EPYC, Intel Xeon).", "search by a learned potential (OrbMol-v2) plus a model of solvation, 4 runs (17 to 27 atoms): 294 to 890 s each on 16 vCPUs (AMD EPYC, Intel Xeon).", "relaxed scan of a bond by B3LYP-D4 in C-PCM water, in PySCF (27 atoms): 373 s on 16 vCPUs (Intel Xeon).", "search by a learned potential (OrbMol-v2) plus a model of solvation, 2 runs (8 to 10 atoms): 161 to 257 s each on 4 vCPUs (AMD EPYC).", "relaxation of the lowest candidates by B3LYP-D4 in C-PCM water, in PySCF, 4 runs (8 to 17 atoms): 66 to 276 s each on 4 vCPUs (AMD EPYC, Intel Xeon).", "vibrations by B3LYP-D4 in C-PCM water, in PySCF, 2 runs (8 to 10 atoms): 79 to 116 s each on 4 vCPUs (AMD EPYC).", "vibrations by B3LYP-D4 in C-PCM water, in PySCF, 3 runs (17 to 18 atoms): 212 to 332 s each on 16 vCPUs (AMD EPYC).", "def2-TZVPD single points in PySCF, in four functionals in SMD water, and in ωB97M-V also in C-PCM and a vacuum, 5 runs (8 to 18 atoms): 97 to 429 s each on 4 vCPUs (AMD EPYC, Intel Xeon).", "relaxation of the lowest candidates by B3LYP-D4 in C-PCM water, in PySCF (18 atoms): 255 s on 8 vCPUs (AMD EPYC)."]}